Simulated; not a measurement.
{"formula": "Sb2O3", "space_group": "Pccn", "property": "point defect", "of": {"defect": "interstitial Cu"}, "method": {"name": "HSE06 supercell at one k-point, with the atoms held where r²SCAN left them after a search in PBEsol, and corrected for its size", "program": "VASP 6.6.1, with our DFT code for the band gap and the permittivities, and pydefect 0.10.1 for the correction", "known_error": "Twelve levels of V to Ni in five semiconductors, none an oxide or halide, lay 0.2 eV too near the valence band on average and up to 0.75."}, "notes": ["Charges from +3 to −1 were calculated, in a supercell of 80 atoms whose images lie 10.9 Å apart. There, at one mean-value k-point, away from Γ, VASP relaxed 17 defect structures with PBEsol, and then, with r²SCAN, the best at each charge that the defect held. A relaxation stops, often at its first step in the second functional, once it is predicted to gain under 4 meV more in the first or 8 meV in the second, and that gain is counted. One that runs out of steps may have up to 50 meV left. The size correction (after Kumagai and Oba) uses a static permittivity taken as 13 to over 200 by axis. In our DFT code's perturbation theory with r²SCAN a polar vibration is too near zero in frequency to fix the permittivity, and that vibration is taken as real and very soft.", "Where Cu has a partly filled d or f shell, its levels are less sure, since its structures and spins come from semilocal functionals, and a hybrid too can misplace such a shell.", "Each charge's spin was chosen at a k-point that splits degenerate levels, and in PBEsol unless another came close there, so a higher one may be the true one. Only its likeliest places were calculated, so a lower one may have been missed. Only the nearest neighbours are listed, so longer bonds may be left out.", "The remaining notes are on the crystal's structure and ground state.", "The gap in r²SCAN is typically 20 to 30% too narrow, by our tests."], "caution": "Some of these results are doubtful; see the notes after them.", "structure": {"cell": {"a": 5.029, "b": 12.519, "c": 5.438}, "sites": [["Sb", "8e", 0.0465, 0.1274, 0.1786], ["O", "4c", 0.25, 0.25, 0.0247], ["O", "8e", 0.152, 0.0592, 0.8567]], "relaxed_in": "r²SCAN", "starting_structure": "a measured one from the Crystallography Open Database"}, "values": {"host_band_gap_eV": 3.19, "stable_charges": [2, 1, -1], "transition_levels": [{"charges": "+2/+1", "above_valence_band_eV": 0.72, "below_conduction_band_eV": 2.47}, {"charges": "+1/-1", "above_valence_band_eV": 2.74, "below_conduction_band_eV": 0.45}]}, "ground_state": {"method": "r²SCAN", "program": "our DFT code", "energy_above_hull_meV_per_atom": 0, "magnetic_order": "none"}, "notes_on_the_results": {"notes": ["VASP then ran HSE06 on five of the defect's structures and on the perfect cell, with the atoms held. Those are the states that were stable in r²SCAN or might become so, with any other spin that lay lowest in PBEsol but that neither of the two could hold, and the hybrid hasn't tested any other charge. The valence-band top is the perfect cell's highest level, moved by r²SCAN's step from its k-point to the true top, and the gap of 3.2 eV is HSE06's by our DFT code. These values leave out spin–orbit coupling, which hardly changes the ground state's gap.", "As the Fermi level rises through the gap, the defect's charge goes from +2 to +1, then −1. (+2/+1) lies 0.72 eV above the valence-band top and 2.47 eV below the conduction-band bottom. (+1/−1) lies 2.74 eV above the valence-band top and 0.45 eV below the conduction-band bottom. It takes more than one electron at once (negative U), and there the charge 0 lies 0.24 eV higher.", "Counting from the valence-band top, the study from r²SCAN's energies, in the same gap, has (+3/+2) at 0.00 eV; (+2/+1) at 0.74 eV; (+1/−1) at 2.55 eV.", "At a charge of +1, it has 3 O at 2.07 to 2.24 Å and 1 Sb at 2.39 Å. At a charge of +2, with one unpaired electron and 70% of the atoms' spin on one Cu, it has 4 O at 1.92 to 2.02 Å. At a charge of −1, it has 4 Sb at 2.60 Å and 2 O at 2.88 Å.", "HSE06 often makes so wide a gap too narrow, by a few tenths of an eV or, in the widest, by over 2 eV, so levels may lie further from one edge or both than is given, and one just inside the true gap may be missed.", "Another form of this crystal is 2 meV per atom lower, so this one may be unstable to a distortion that this supercell can't hold."]}, "run_times": {"this_property": ["Our DFT code, r²SCAN single point, 2 runs (20 atoms): 15 s (36 k-points) and 28 s (120 k-points) on 4 vCPUs (AMD EPYC).", "Our DFT code, HSE06 single point (20 atoms, 36 k-points): 77 s on 16 vCPUs (AMD EPYC).", "Our DFT code, r²SCAN single point with band energies (20 atoms, 64 k-points, bands at 4 k-points): 23 s on 4 vCPUs (AMD EPYC).", "Our DFT code, r²SCAN DFPT Γ-point phonons, permittivity and Born charges with their ground state (20 atoms, 48 k-points, further k-points of its own for the field's response): 67 s on 16 vCPUs (AMD EPYC).", "Our DFT code, r²SCAN DFPT Γ-point phonons with their ground state (20 atoms, 160 k-points): 1.9 min on 16 vCPUs (AMD EPYC).", "pydefect, finite-size charge corrections, 22 runs: 3 to 5 s each on 4 vCPUs, summing to 72 s.", "Its runs, timed or not, include those on the perfect crystal, and the semilocal search for the defect's structures."]}}